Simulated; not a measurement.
{"fragment": "SiH3SiHSiH3", "formula": "Si3H7", "covered_by": "CO*, 4 in the cell, or 3.4 a nm²", "face": "CoSi(100)", "about": "Part of a network of reactions for the thermal atomic layer deposition of CoSi on itself. The slab was cut from the crystal at rev-vdW-DF2's lattice (a = 4.419 Å), and is 7.5 Å thick, with its lowest 50% of atoms held and Co and Si outermost. In rev-vdW-DF2 it had the lowest surface energy, by only 1 to 3%, of 29 endings of 6 low-index faces that aren't polar, each in its smallest cell, at chemical potentials midway between those of the film's equilibria with its two neighbouring solids. In rev-vdW-DF2's tests of this slab with Cl, CO and an adatom, a finer k-mesh than the energies' moved an energy of adsorption by up to 0.008 eV (0.5%), a wider cell (where the site was the same) by 0.005 eV (0.3%), and more held layers by 0.01 eV (0.7%), where the percentages are of those energies' mean size. The clean slab has no moment in rev-vdW-DF2, but r²SCAN+rVV10 has a magnetic state that is 20 meV an atom lower, which isn't used.", "method": "Plane-wave PAW DFT in our DFT code. rev-vdW-DF2 made the structures and vibrations, from starts that learned potentials proposed, and r²SCAN+rVV10, optB88-vdW and RPBE are single points on those structures. optB88-vdW is close kin to rev-vdW-DF2, so their agreement shows little. RPBE has no dispersion, so it binds large fragments too weakly, to the slab and to each other. A star marks what is adsorbed. Energies are electronic, with no zero-point energy unless they say so. PET-MAD ran with D3 dispersion. The slab is Co48Si48, with its lowest 48 atoms held, in a cell of 1.17 nm² by 25 Å, with a dipole correction. Its k-mesh is 2×2 shifted for structures and 3×3 for energies, which are extrapolated from a Gaussian smearing of 0.2 eV. Each energy had a search for lower electronic states. rev-vdW-DF2's also tested for a magnet, and the other methods have spin only where it found one. In a bond or a structure the slab's atoms are marked (s) and the layer's (l), and z is from the slab's highest atom under the layer alone. Atoms count as bonded within 1.22 times the sum of their covalent radii plus 0.1 Å, and hollows of different stacking aren't told apart. Wavenumbers are with the slab held still, so by the reduced mass the stretch of a bond to one of its atoms is too low, by up to about half where that atom is much the lighter. The layer is held still too, so the stretch of a heavy atom's bond to one of its light atoms can be several times too low. The layer's copies are spectators, and whatever the equation names is added to them. Every structure has that same count, which stay whole on the slab but are arranged anew, and its energy is taken against the layer alone, as its own search arranged it, which needn't be the lowest way. What is added can squeeze the spectators into the rest of a small cell, which can cost more than on a wide face at this coverage. Only a metal atom that is added, bare or in a complex, may bond to spectators, and not if one of its ligands is their like. Any other bond to one counts as another species, and so as another step. Whether such a layer would form, or last at a process's temperature, isn't tested here.", "the_layer_alone_in_rev-vdW-DF2": {"copies_by_their_bonds": {"C to 1 Co": 4}}, "known_errors": ["Against 9 binding energies of H, O and small molecules on Ru, Rh and Ir, derived from measurements, the mean absolute error was 0.33 eV (29% of the mean size) in rev-vdW-DF2, 0.49 (43%) in r²SCAN+rVV10, 0.33 (29%) in optB88-vdW and 0.29 (25%) in RPBE. In rev-vdW-DF2, all of them were too strong. RPBE's error is mostly that of NH₃ and two alkanes, which it binds too weakly or not at all. In rev-vdW-DF2, 7 differences between them of over 0.2 eV (0.61 on average) were 25% off, and 100% had the right sign. So rev-vdW-DF2 missed our pass mark (0.2 eV and 25%, with differences under 50% off and 85% right in sign). Trends between faces are barely tested. No measured case had a halogen, a precursor or a large ligand, or was on Mo or a compound.", "That check is of clean faces. Among spectators only two values were checked, water's binding among O on Ru and CO's barrier to burning among O on Rh (with 0.44 of a layer, against the measured 0.5), and the mean absolute error was 0.18 eV (20% of the mean size) in rev-vdW-DF2, 0.33 (37%) in r²SCAN+rVV10, 0.18 (21%) in optB88-vdW and 0.27 (30%) in RPBE. These are too few for a pass.", "A lower arrangement may exist. A fragment that is no step's reactant has seldom had such a start.", "Of 161 random states and tops on covered faces, a search twice as long from another seed found one lower by over 0.1 eV for 29 (18%), by 1.12 eV at most, and only a higher one for 25. It found one for 1 of the 2 that had none.", "In 14 random cases with no spin in the narrower cells, VASP's r²SCAN+rVV10 gave the saddles' heights over their two ends within 0.008 eV of this program's on average (1.0% of their mean size), and 0.04 eV at worst."], "search": "The learned potential PET-MAD relaxed 68 starts, and then 32 changes to the lowest. Some were set aside, as it broke up (8 starts); it bonded to a spectator (5 starts). Another learned potential relaxed the lowest again. DFT relaxed 4 of the proposed structures.", "reaction": "3 SiH4(g) → SiH3SiHSiH3* + 2.5 H2(g)", "its_energy_eV": {"covered": {"rev-vdW-DF2": -3.07, "r²SCAN+rVV10": -3.48, "optB88-vdW": -2.72, "RPBE": -1.56, "range": "1.92 eV, 71% of their mean size (0.76 eV without RPBE)", "signs": "agree"}, "clean": {"rev-vdW-DF2": -3.5, "r²SCAN+rVV10": -3.95, "optB88-vdW": -3.07, "RPBE": -2.16}}, "rise_from_the_clean_face_eV": {"rev-vdW-DF2": 0.43, "r²SCAN+rVV10": 0.47, "optB88-vdW": 0.34, "RPBE": 0.6, "range": "0.26 eV, 57% of their mean size (0.13 eV without RPBE)", "signs": "agree"}, "in_rev-vdW-DF2": {"bonded": "Si to 1 Co and 1 Si (×2); H to 1 Si; Si to 2 Co and 3 Si; H to 1 Co", "bonded_on_the_clean_face": "Si to 1 Co and 1 Si; H to 1 Co (×3); Si to 2 Co and 3 Si; Si to 1 Co", "bonds_to_the_slab_Å": {"Si1–Co(s)": [2.22], "Si1–Si(s)": [2.56], "H4–Si(s)": [1.75], "Si5–Co(s)": [2.3, 2.36], "Si5–Si(s)": [2.74, 2.76, 2.82], "Si7–Co(s)": [2.31], "Si7–Si(s)": [2.81], "H9–Co(s)": [1.53]}, "own_bonds_Å": {"Si1–H2": 1.5, "Si1–H3": 1.5, "Si1–H4": 1.64, "Si1–Si5": 2.9, "Si5–H6": 1.5, "Si5–Si7": 2.41, "Si7–H8": 1.5, "Si7–H9": 1.79, "Si7–H10": 1.5}, "bader_charge_e": 0.17, "bader_charges_e": {"Si1": 1.88, "Si5": 0.75, "Si7": 1.67}, "work_function_eV": {"the_layer_alone": 5.53, "with_it": 5.37}, "wavenumbers_cm-1": "95 115 156 196 219 256 292 294 375 382 445 476 523 538 552 628 661 675 813 894 896 910 1168 1471 1781 2077 2083 2118 2128 2148", "to_the_nearest_spectators_Å": ["H4–C(l) 2.77", "Si5–C(l) 3.56", "Si1–C(l) 4.03"], "structure_Å": "Si1 0.00 0.00 2.02; H2 -0.38 -1.22 2.80; H3 0.28 1.13 2.95; H4 -1.54 0.46 1.68; Si5 2.81 -0.17 1.33; H6 3.02 -1.17 2.43; Si7 3.53 2.02 2.02; H8 4.63 1.84 3.02; H9 4.25 3.52 1.36; H10 2.36 2.63 2.75; Si(s) -1.33 0.81 -0.02; Co(s) 0.93 -0.19 0.01; Co(s) 3.39 -0.78 -0.88; Si(s) 2.30 1.50 -0.81; Si(s) 1.79 -2.36 -0.13; Si(s) 4.95 0.81 -0.09; Co(s) 3.94 2.97 -0.03; C(l) -2.20 3.15 1.73; C(l) 4.16 -3.44 1.75; C(l) -2.25 -3.34 1.77"}, "run_times": ["a search for a fragment's layers with the learned potential PET-MAD (132 atoms): 5,881 s on 16 vCPUs (AMD EPYC).", "anneals by molecular dynamics, and relaxations with a learned potential, and not DFT (104 atoms): 109 s on one shared H100.", "relaxations with a learned potential, and not DFT, 2 runs (104 to 114 atoms): 1 to 2 s each on one shared H100.", "rev-vdW-DF2 relaxation of a slab in our DFT code, 8 runs (104 to 114 atoms): 105 to 331 s each on 16 vCPUs (AMD EPYC, Intel Xeon).", "rev-vdW-DF2 single point on a slab in our DFT code, with a search for lower electronic states, 3 runs (104 to 114 atoms): 33 to 728 s each on 16 vCPUs (AMD EPYC).", "a search for a fragment's poses with the learned potential PET-MAD (106 atoms): 774 s on 16 vCPUs (AMD EPYC).", "a search for a fragment's poses among spectators with the learned potential PET-MAD (114 atoms): 670 s on 16 vCPUs (AMD EPYC).", "r²SCAN+rVV10 single point on a slab in our DFT code, with a search for lower electronic states, 2 runs (104 to 114 atoms): 232 to 237 s each on 16 vCPUs (AMD EPYC).", "optB88-vdW single point on a slab in our DFT code, with a search for lower electronic states, 2 runs (104 to 114 atoms): 113 to 193 s each on 16 vCPUs (AMD EPYC, Intel Xeon).", "RPBE single point on a slab in our DFT code, with a search for lower electronic states, 2 runs (104 to 114 atoms): 68 to 71 s each on 16 vCPUs (AMD EPYC, Intel Xeon).", "rev-vdW-DF2 force constants of an adsorbate by finite differences in our DFT code, 2 runs (114 atoms): 612 to 1,189 s each on 16 vCPUs (Intel Xeon)."]}